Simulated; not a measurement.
{"formula": "KYbW2O8", "space_group": "C2/c", "property": "relaxed structure and ground state", "method": {"name": "r²SCANh", "program": "dft", "in_general": "The crystal is relaxed with density functional theory in a plane-wave PAW code, using r²SCANh, a hybrid of r²SCAN with a tenth of exact exchange, with spin. DFT starts from a learned potential's guess (PET-MAD or PET-OMat) where that lies near the starting structure, and from the starting structure too where the guess goes far. A few collinear magnetic orders are tried wherever a moment survives, and the relaxation keeps the starting symmetry unless such an order lowers it. All this is at 0 K, for perfectly ordered crystals, without zero-point energy, spin–orbit coupling, a Hubbard U or long-range dispersion forces. Here r²SCAN relaxes each crystal first and searches its magnetic orders. r²SCANh then relaxes it again on a coarser k-mesh, and its energy is corrected to the usual mesh by the change that r²SCAN shows between the two. That leaves an error of about 2 meV per atom in an insulator, and up to 20 in a metal. Where both functionals give a crystal no moments and a gap of over 0.15 eV, and r²SCAN shows that the coarser mesh displaces its structure, that is corrected in the same way."}, "notes": ["Yb's 4f electrons are in the valence. Functionals often place such levels poorly, and we haven't tested r²SCANh on them."], "values": {"volume_Å3_per_atom": 12.83, "density_g_per_cm3": 7.64, "formation_energy_eV_per_atom": -2.687, "band_gap_eV": 3.31, "least_direct_gap_eV": 3.31, "magnetic_order": "antiferromagnetic", "net_spin_moment_μB_per_formula_unit": 0.0, "largest_atomic_spin_moment_μB": 0.99}, "structure": {"cell": {"a": 10.606, "b": 10.25, "c": 7.481, "beta": 130.79}, "sites": [["K", "4e", 0, 0.2009, 0.25], ["Yb", "4e", 0, 0.7728, 0.25], ["W", "8f", 0.1976, 0.5003, 0.735], ["O", "8f", 0.0224, 0.391, 0.9674], ["O", "8f", 0.1258, 0.0833, 0.6892], ["O", "8f", 0.1915, 0.4242, 0.4434], ["O", "8f", 0.2215, 0.1575, 0.1233]], "relaxed_in": "r²SCANh", "starting_structure": "a calculated one from the Materials Project", "before_relaxation": {"space_group": "C2/c", "cell": {"a": 11.215, "b": 10.847, "c": 7.488, "beta": 131.01}, "sites": [["K", "4e", 0, 0.2136, 0.25], ["Yb", "4e", 0, 0.7749, 0.25], ["W", "8f", 0.1947, 0.4967, 0.7015], ["O", "8f", 0.01, 0.3902, 0.961], ["O", "8f", 0.1493, 0.1068, 0.7021], ["O", "8f", 0.1848, 0.4412, 0.4371], ["O", "8f", 0.1944, 0.1422, 0.1247]]}}, "notes_on_the_results": {"notes": ["Relaxed KYbW₂O₈: space group C2/c, 24 atoms in the primitive cell, 12.83 Å³ per atom, 7.64 g/cm³", "Neighbours: K has 12 O at 2.76 to 3.36 Å [2 more O at 3.84 Å]. Yb has 8 O (6 at 2.23 to 2.29 and 2 at 2.71 Å). W has 6 O at 1.78 to 2.28 Å [WO₆ octahedron, uneven bonds, angles 73 to 104°]. O1 has 2 W at 1.96 and 2.09 Å, 1 Yb at 2.24 Å and 1 K at 3.00 Å. O2 has 1 W at 1.78 Å, 1 Yb at 2.23 Å and 2 K at 2.88 and 3.36 Å. O3 has 2 W at 1.78 and 2.28 Å (134° apart) and 2 K at 2.76 and 2.79 Å. O4 has 1 W at 1.81 Å, 2 Yb at 2.29 and 2.71 Å and 1 K at 3.09 Å. The shortest W–W distance is 3.27 Å, Yb–W 3.54 Å, K–W 3.63 Å and K–Yb 3.75 Å.", "DFT ends in this structure both from the starting structure and from a learned potential's guess. Those two relaxations were in r²SCAN, from whose result r²SCANh went on.", "Formation energy: −2.687 eV per atom, from bcc K (space group Im-3m), fcc Yb (space group Fm-3m), bcc W (space group Im-3m) and O₂ molecules.", "Magnetism: undecided, since r²SCANh can't rank its best parallel and opposed orders. The results here are for the one that is antiferromagnetic, with no net moment. Spins are opposed in all of the Yb–Yb pairs at 4.05 Å. The spins form alternating (111) layers, 3.4 Å apart. The moments within atomic spheres, whose radii are about 0.4 of each atom's shortest bond and so grow with it, are Yb ±0.99 μB. r²SCAN searched the magnetic orders from 11 collinear starts, and its best with opposed spins was then relaxed in r²SCANh, as were parallel spins. In r²SCANh it lies 0.1 meV per Yb below them, which is too little to rank them. The order that can't be ranked against this one has a net moment. The hybrid's coarser k-mesh shifts r²SCAN's own difference between the two by 6 meV per Yb, and may shift the hybrid's by much of that. So that difference isn't given as the energy between orders. In r²SCAN itself, the best order with opposed spins lies 3.9 meV per Yb below parallel spins.", "r²SCAN had relaxed the crystal to 12.91 Å³ per atom.", "Band gap (r²SCANh): 3.31 eV, direct. That is in the zone of the magnetic cell, which is twice as large as the crystal's primitive cell and folds its bands. On this structure r²SCAN's gap is 1.01 eV, and its least direct gap is 1.02 eV."]}, "run_times": {"this_calculation": ["The learned potential PET-MAD, first guess at the structure, which DFT may not use (24 atoms): 14 s on 4 vCPUs (AMD EPYC).", "r²SCAN single point, 5 runs: from 15 s (24 atoms, 45 k-points, light settings) to 6.7 min (24 atoms, 3×3×3 k-mesh, spin-polarised) on 4 vCPUs, summing to 12 min.", "r²SCAN single point, 17 runs (spin-polarised): from 29 s (24 atoms, 48 k-points, light settings) to 9.2 min (48 atoms, 24 k-points, light settings) on 16 vCPUs, summing to 47 min.", "r²SCAN single point, 4 runs (48 atoms, spin-polarised): from 16 min to 23 min (both of those: 75 k-points) on 32 vCPUs, summing to 79 min.", "r²SCAN relaxation, 5 runs (24 atoms, spin-polarised): from 58 s (3×3×3 k-mesh, 2 steps) to 8.1 min (128 k-points, 6 steps) on 16 vCPUs, summing to 21 min.", "r²SCAN relaxation (48 atoms, 18 k-points, spin-polarised, 2 steps): 9.7 min on 32 vCPUs (Intel Xeon).", "r²SCAN relaxation, with its SCF unconverged (48 atoms, 18 k-points, spin-polarised): 5.0 min on 16 vCPUs (Intel Xeon).", "r²SCAN single point, with its SCF unconverged, 2 runs (48 atoms, spin-polarised): 6.1 min (75 k-points) and 10 min (64 k-points) on 16 vCPUs.", "r²SCANh single point, 2 runs (spin-polarised): 3.0 min (24 atoms, 2×2×2 k-mesh) and 33 min (48 atoms, 4 k-points) on 16 vCPUs (AMD EPYC).", "r²SCANh relaxation, 2 runs (spin-polarised): 13 min (24 atoms, 2×2×2 k-mesh, 6 steps) and 1.7 h (48 atoms, 4 k-points, 7 steps) on 16 vCPUs.", "r²SCAN single point with band energies, with its SCF unconverged, 2 runs (48 atoms, 75 k-points, spin-polarised): 5.8 min (bands at 38 k-points) and 14 min (bands at 96 k-points) on 16 vCPUs.", "r²SCAN single point with band energies, 2 runs (48 atoms, 75 k-points, spin-polarised): 4.5 min (bands at 96 k-points) and 6.4 min (bands at 38 k-points) on 16 vCPUs (AMD EPYC).", "r²SCANh single point with band energies (48 atoms, 12 k-points, bands at 2 k-points, spin-polarised): 45 min on 32 vCPUs (AMD EPYC).", "Together these used 144 vCPU-hours."]}}